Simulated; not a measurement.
{"formula": "PrOs2", "space_group": "P6_3/mmc", "property": "relaxed structure and formation energy", "method": {"name": "r²SCAN", "program": "our DFT code", "known_error": "On compounds of trivalent lanthanides with 4f in the core in our tests, it missed measured volumes by 1.5% and five formation enthalpies by 0.1 eV per atom on average. Its competing phases and elements may have used one too. Put on one zero, their energies agreed within 0.13 meV per atom in nine of ten, but about one magnetic run in fifty ended in another state."}, "notes": ["A learned potential took the relaxation's first steps, and DFT finished it. No distortion of lower symmetry was looked for, except any that an order of spins or orbitals brings, so the crystal may be unstable against one.", "The values with spin–orbit coupling rest on a further run, with no atom moved. All the others leave it out. In our tests on six compounds, our DFT code and VASP differed by 0.01 eV per atom on average in the coupling's effect on the formation energy. The coupling's change in the states at the Fermi level is from a coarse mesh of k-points, which in our tests left it up to 0.06 per eV per atom off.", "The hull is built from a list of measured and predicted phases of these elements, in the same method. Most of those were relaxed by a learned potential and then loosely by DFT, which in a few left the potential's cell as it was.", "The states at the Fermi level are averaged over about 0.1 eV.", "A label such as Os1 counts that element's sites, in the structure's order.", "The formation energy is relative to double hcp Pr and hcp Os.", "Pr is calculated as trivalent, with its 4f electrons held in the core, so their moment and levels are left out. Its PAW file is pslibrary's, regenerated with an added f projector that was set by agreement with VASP.", "Holding 4f in the core leaves false steps in formation energy from one lanthanide to the next. The energy above the hull mostly cancels these steps. A frozen 4f shell overstates the lanthanides' contraction. In our r²SCAN tests against measured cells, insulators' volumes were typically 2% too large with Pr or Nd and 1 to 2% too small with Dy to Tm, against 0.5% too large with Y, La or Lu.", "Its values with spin–orbit coupling are our DFT code's without it, plus the changes that VASP finds in r²SCAN, since our DFT code can't add it with our PAW files that hold 4f electrons in the core."], "caution": "Some of these results are doubtful; see the notes after them.", "values": {"formation_energy_eV_per_atom": -0.062, "energy_above_hull_meV_per_atom": 9, "band_gap_eV": 0.0, "states_at_fermi_level_per_eV_per_atom": 0.97, "unenhanced_sommerfeld_coefficient_mJ_per_K2_per_mol_of_atoms": 2.29, "density_g_per_cm3": 15.21, "volume_Å3_per_atom": 18.97, "magnetic_order_without_4f_moments": "none", "formation_energy_with_spin_orbit_eV_per_atom": -0.112, "band_gap_with_spin_orbit_eV": 0.0, "states_at_fermi_level_with_spin_orbit_per_eV_per_atom": 0.97, "dimensions_of_bonding": 3, "is_polar": false, "nearest_neighbours_Å": {"Os–Os": 2.63, "Pr–Os": 3.14}, "neighbours": {"Pr": "12 Os (3 at 3.14, 6 at 3.17 and 3 at 3.27 Å) and 4 Pr (3 at 3.31 and 1 at 3.41 Å)", "Os1": "6 Os at 2.78 Å and 6 Pr at 3.14 Å [icosahedron]", "Os2": "6 Os (2 at 2.63, 2 at 2.71 and 2 at 2.78 Å) and 6 Pr (4 at 3.17 and 2 at 3.27 Å) [icosahedron]"}, "lowest_mixture_of_other_formulas": [{"formula": "Pr2Os3", "space_group": "Immm", "share_of_atoms": 0.833, "formation_energy_eV_per_atom": -0.086, "structure_is_from": "Alexandria"}, {"formula": "Os", "share_of_atoms": 0.167}], "energy_above_that_mixture_meV_per_atom": 9}, "measured": ["Measured on PrOs2 (Fd-3m): volume 18.75 Å³/atom (diffraction)."], "structure": {"cell": {"a": 5.345, "c": 9.202}, "sites": [["Pr", "4f", "1/3", "2/3", 0.0647], ["Os", "2a", 0, 0, 0], ["Os", "6h", 0.8308, 0.6616, 0.25]], "relaxed_in": "r²SCAN", "before_relaxation": {"source": "a calculated one from the Materials Project", "space_group": "P6_3/mmc", "cell": {"a": 5.349, "c": 9.21}, "sites": [["Pr", "4f", "1/3", "2/3", 0.0647], ["Os", "2a", 0, 0, 0], ["Os", "6h", 0.8307, 0.6614, 0.25]]}}, "notes_on_the_results": {"notes": ["Learned potentials relaxed some other structures of this formula and put them higher, and DFT didn't calculate them, so one may still be lower. The nearest is in space group Fd-3m, and is estimated to lie about 25 meV per atom higher.", "The relaxed crystal is itself among the listed phases, one from the Materials Project, and the Materials Project or the COD lists a sample in its space group.", "No lower state came from starting with parallel or opposed spins. The first, coarse run had moments, which died in the relaxation."]}, "run_times": {"relaxation_and_ground_state": ["The learned potential PET-OMat, first guess at the structure, which DFT may not use (12 atoms): 8 s on 4 vCPUs (Intel Xeon).", "Our DFT code, r²SCAN single point, 9 runs (12 atoms): from 13 s (196 k-points, light settings) to 45 s (196 k-points, spin-polarised, light settings) on 4 vCPUs (AMD EPYC), summing to 3.6 min.", "Our DFT code, r²SCAN single point, 4 runs (spin-polarised, light settings): from 12 s (12 atoms, 196 k-points) to 47 s (24 atoms, 96 k-points) on 16 vCPUs (AMD EPYC), summing to 1.9 min.", "Our DFT code, r²SCAN relaxation, 2 runs (12 atoms, 196 k-points, spin-polarised, 6 steps): 20 to 23 s each on 16 vCPUs (AMD EPYC).", "Our DFT code, r²SCAN single point with band energies (12 atoms, 320 k-points, bands at 90 k-points): 16 s on 16 vCPUs (AMD EPYC)."]}}